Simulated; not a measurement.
{"formula": "Cu5SnAs", "space_group": "P4/mmm", "property": "orbital make-up of the electronic states", "method": {"name": "r²SCAN, with Löwdin's projections of the states", "program": "our DFT code", "known_error": "In our tests on 61 crystals, our DFT code and VASP agreed within 0.05 eV on a centre and 1 point on a share nine times in ten, but another choice of orbitals often changes a share by 10 to 60% of itself, and typically moves a centre by 0.1 eV, or by 0.3 for an early metal's d and 0.7 for a metal's p."}, "notes": ["Our DFT code projects the states on free atoms' orbitals, made orthogonal by Löwdin's method, and our own script averages over energy, so counts and shares are approximate.", "A shell's centre is the mean energy of the middle 80% of its filled states, over all its element's atoms, and its marks are the means around their 10% and 90% points. Its count includes its share of the bonds, so a formally empty shell has one too.", "Energies are from the Fermi level, and states are counted down to −12 eV, or −17 for Sn 5s, Sn 5p, As 4s and As 4p. A shell may have gaps between its marks, so its centre is a mean and needn't be a level. Weight in a distant band can pull a mark far out, and the centre too.", "Densities of states are of both spins, and are converged to about 5%, except beside narrow peaks and in dips. Those at the Fermi level are averaged over about 0.1 eV, so beside a steep edge they take in its tail.", "The rest of the states lies in shells that aren't named, such as most elements' outer s, or in no orbital, as between the atoms. Most metals' empty p shells aren't projected on, so their neighbours' counts and shares take in part of that weight.", "These states are calculated without spin–orbit coupling, which would split Sn 5p.", "The remaining notes are on the crystal's structure and ground state.", "r²SCAN puts grey tin, the reference for Sn, about 0.1 eV per atom too far below white tin, the metal (against the real difference in Mehl et al., arXiv:2010.07168). So a metal's formation energy can be about 0.1 eV too high for each Sn atom, as our fit to measured intermetallics also finds, with a wide scatter. That changes its energy above the hull only where elemental Sn is a competing phase."], "values": {"filled_shells": {"Cu 3d": {"electrons_per_atom": 9.7, "centre_eV": -3.33, "lower_mark_eV": -4.6, "upper_mark_eV": -2.3}, "Sn 5s": {"electrons_per_atom": 1.5, "centre_eV": -8.27, "lower_mark_eV": -10.2, "upper_mark_eV": -1.8}, "Sn 5p": {"electrons_per_atom": 3.5, "centre_eV": -3.91, "lower_mark_eV": -6.9, "upper_mark_eV": -0.7}, "As 4s": {"electrons_per_atom": 1.7, "centre_eV": -12.18, "lower_mark_eV": -13.2, "upper_mark_eV": -4.7}, "As 4p": {"electrons_per_atom": 4.3, "centre_eV": -4.52, "lower_mark_eV": -6.8, "upper_mark_eV": -0.8}}, "states_at_the_fermi_level_per_eV_per_atom": 0.26, "mean_states_per_eV_per_atom_in_ranges_from_the_fermi_level": {"−1.5 to 0 eV": 0.39, "−0.3 to 0 eV": 0.28, "0 to 0.3 eV": 0.25, "0 to 1.5 eV": 0.21}, "shares_at_the_fermi_level_percent": {"Cu 3d": 31, "Sn 5p": 26, "As 4p": 23, "Sn 5s": 4, "As 4s": 1, "the rest": 15}, "states_at_the_fermi_level_per_eV_per_atom_of_its_element": {"Cu 3d": 0.11, "Sn 5s": 0.078, "Sn 5p": 0.47, "As 4s": 0.023, "As 4p": 0.42}}, "structure": {"cell": {"a": 4.008, "c": 6.342}, "sites": [["Cu", "1a", 0, 0, 0], ["Cu", "4i", 0, 0.5, 0.2805], ["Sn", "1c", 0.5, 0.5, 0], ["As", "1b", 0, 0, 0.5]], "relaxed_in": "r²SCAN", "starting_structure": "a calculated one from the Alexandria database"}, "ground_state": {"method": "r²SCAN", "program": "our DFT code", "energy_above_hull_meV_per_atom": 86, "magnetic_order": "none"}, "notes_on_the_results": {"notes": ["Within 1.5 eV of the Fermi level the density of states, per eV and atom and averaged over about 0.1 eV, is highest (0.54) at −1.40 eV. Within 1.5 eV of the Fermi level it is lowest (0.19) at the upper end of that range."]}, "run_times": {"this_property": ["Our DFT code, r²SCAN single point with density of states (7 atoms, 486 k-points, 2,816-point k-mesh for the density of states): 74 s on 4 vCPUs (Intel Xeon)."]}}